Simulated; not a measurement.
{"formula": "Mg4Pd2Cu", "space_group": "R-3m", "property": "electric field gradients and quadrupole couplings", "method": {"name": "r²SCAN", "program": "our DFT code", "known_error": "In our tests on 74 crystals, 83 quadrupole couplings of various elements lay typically 10% from the measured ones, and within 25% four times in five, though small ones can be far off."}, "notes": ["The gradients are for atoms at rest. Vzz is the tensor's principal value of largest size. A coupling is the size of eQVzz/h, for the isotope's tabulated quadrupole moment Q (Stone, IAEA, INDC(NDS)-0833, 2021). A site's number counts its element's sites in the structure's order.", "The gradient at Pd is what is left of large parts that cancel. In our repeats of gradients over 0.3 × 10²¹ V/m² that passed our other checks, our DFT code's and VASP's sizes differed by over a quarter at 3 of 36 sites of Pd and 12 of 55 of Pt."], "caution": "Some of these results are doubtful; see the notes after them.", "structure": {"cell": {"a": 4.471, "c": 21.179}, "sites": [["Mg", "6c", 0, 0, 0.129], ["Mg", "6c", 0, 0, 0.3829], ["Pd", "6c", 0, 0, 0.2577], ["Cu", "3a", 0, 0, 0]], "relaxed_in": "r²SCAN", "starting_structure": "a calculated one from the Alexandria database"}, "values": {"sites": {"Mg1": {"Vzz_1e21_V_per_m2": -1.1, "asymmetry": 0.0, "isotope": "25Mg", "quadrupole_coupling_size_MHz": 5.3, "highest_NQR_line_MHz": 1.59}, "Mg2": {"Vzz_1e21_V_per_m2": 1.29, "asymmetry": 0.0, "isotope": "25Mg", "quadrupole_coupling_size_MHz": 6.21, "highest_NQR_line_MHz": 1.86}, "Pd": {"Vzz_1e21_V_per_m2": 0.78, "asymmetry": 0.0, "isotope": "105Pd", "quadrupole_coupling_size_MHz": 12.4, "highest_NQR_line_MHz": 3.71}, "Cu": {"Vzz_1e21_V_per_m2": 0.69, "asymmetry": 0.0, "Vzz_axis": "along c (towards a neighbouring Mg)", "isotope": "63Cu", "quadrupole_coupling_size_MHz": 3.67, "highest_NQR_line_MHz": 1.84}}}, "ground_state": {"method": "r²SCAN", "program": "our DFT code", "energy_above_hull_meV_per_atom": 60, "magnetic_order": "none"}, "notes_on_the_results": {"notes": ["By Löwdin's projections, Cu's d orbitals hold 9.86 electrons, and dxy + dx²−y² − (dxz + dyz)/2 − dz² is +0.01, with z along the axis of Vzz. These counts move charge from anions to cations, so they compare only between sites with like neighbours, and to about 0.03 electron. A positive imbalance makes Vzz more positive, but uneven p orbitals, which aren't counted, often outweigh it.", "At Mg1, Mg2 and Pd, a coarser mesh of k-points may change the gradient by up to a quarter, or by 0.04 × 10²¹ V/m² where it is small."]}, "run_times": {"this_property": ["Our DFT code, r²SCAN single point with electric field gradients (7 atoms, 4,000 k-points): 17 s on 16 vCPUs (AMD EPYC).", "Our DFT code, r²SCAN single point with electric field gradients (7 atoms, 1,568 k-points): 19 s on 4 vCPUs (AMD EPYC).", "Our DFT code, r²SCAN single point (7 atoms, 864 k-points): 18 s on 4 vCPUs (AMD EPYC).", "Together these used 7.0 vCPU-minutes."]}}